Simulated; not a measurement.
{"material": "amorphous SiO₂/largely crystalline HfO₂ with an oxide layer of 75% La and 25% Mg", "family": "dipole layers between amorphous silica and largely crystalline hafnia", "design": {"dopant": "La", "codopant": "Mg", "share": 25}, "added_cations_1e14_per_cm2": {"La": 5.44, "Mg": 1.81}, "method": "Learned potentials made this structure. NEP89 quenched the two films, and PET-MAD relaxed them, and then, with every mass set to 25 u, melted the middle of the stack at 5000 K, held it at 3200 K for 4.5 ps, cooled it to 1400 K in 9 ps and then to 100 K, and relaxed it. r²SCAN at 500 eV (PAW, Γ point, dipole correction) then relaxed it for up to 12 steps, towards 0.12 eV/Å. Atoms tagged 0 stayed where the potentials put them, and those tagged 2 moved as one body. The undoped stacks' and crystalline oxides' values were calculated beforehand in the DFT code, with the same PAW files. A threshold shift is the vacuum step of a blank, which is the same stack with a layer of HfO₂, less this stack's.", "check_against_measurements": "This method missed its check: for six elements, differences between mean shifts were 0.32 V off, where 0.25 was allowed and predicting no change gives 0.44. That supports a large change's direction, and not its size. The other quantities are unchecked.", "limits": "There is no silicon channel, gate metal or fixed charge, and the layer was put at the interface by hand. The potentials have no explicit long-range electrostatics. PET-MAD's energies favour large dipoles more than r²SCAN's do, so it probably exaggerates differences between layers. The slab's free faces can set its gap. The melt's height is fixed by an assumed volume for each oxide, which the added thickness mostly repeats.", "note": "This is one small glass. Its step scatters from glass to glass by 0.6 to 1.2 V, depending on the layer, so only the mean of many is a prediction. A state's shares are as the DFT code divides it among the atoms, and another division would give other shares.", "zero_of_the_shifts": "The blank only adds HfO₂ to HfO₂, which should shift nothing, yet its vacuum step lies 0.26 ± 0.05 V from that of the stack with no layer, for an unknown cause. So the zero of these shifts is unsure by about that much, and those from the blank were mostly more negative than the measured ones.", "threshold_shift_of_all_cells_V": {"mean": -0.544, "standard_error": 0.069, "cells": 126, "mean_from_the_stack_with_no_layer": -0.279}, "r2SCAN": {"vacuum_step_hafnia_less_silica_eV": -0.216, "slab_gap_eV": 3.632, "highest_filled_state_shares": {"O": 0.94, "Si": 0.0, "Hf": 0.06, "Mg": 0.0, "La": 0.0}, "lowest_empty_state_shares": {"O": 0.67, "Si": 0.2, "Hf": 0.01, "Mg": 0.01, "La": 0.1}, "threshold_shift_V": -1.284, "largest_force_left_eV_per_angstrom": 0.099, "dopants": {"La": {"effective_coordination_number": 4.91, "oxygen_bond_angstrom": 2.386, "share_of_its_oxygens_on_Si": 0.48, "share_of_its_oxygens_on_Hf": 0.61}, "Mg": {"effective_coordination_number": 4.09, "oxygen_bond_angstrom": 2.004, "share_of_its_oxygens_on_Si": 0.33, "share_of_its_oxygens_on_Hf": 0.78}}, "Si_O_Si_bridges": 42, "oxygens_on_one_Si": 12, "O_O_bonds": 0}, "structure_from_the_learned_potentials": {"cell_angstrom": [10.5, 10.5, 29.0], "elements": "O Si O O O O Si O O O Si O O O Si O O Si O Si O Si O O O Si O Si Si O Si Si O O O O Si O O O O O Si O O O O O Si Si Si Si O O O O O O O O Si O O Si Si Si O O Si O Si O O Hf O Hf Hf Hf Hf O Hf O Hf Hf O O Hf O Hf O Hf O Hf O O Hf O O O Hf O Hf O O O O O O O O O O Hf O O O O O O O O O O O Hf Hf Hf O Hf O O Hf O O O O Hf O Hf O Hf O O O Mg O La O O O La O O La O Mg O O O O La La La", "tags": "0101000010011010010001010111010000100011110111101101010110111110100100111122112212211212121122221111122122211221212221111222122111121211122221211111111111111111111", "positions_angstrom": [[2.121, 7.28, 5.171], [6.225, 9.181, 9.803], [10.264, 1.556, 7.906], [8.152, 1.121, 12.089], [2.691, 8.242, 7.66], [8.355, 8.876, 6.725], [4.831, 10.38, 6.054], [0.05, 10.174, 5.945], [4.705, 9.114, 10.415], [6.27, 8.581, 8.293], [0.687, 0.964, 6.682], [4.483, 9.849, 12.944], [1.316, 2.257, 9.93], [10.127, 7.461, 5.542], [3.661, 9.412, 11.679], [0.096, 8.623, 7.958], [5.405, 4.219, 6.321], [4.861, 5.486, 10.118], [1.073, 3.748, 7.511], [0.381, 2.865, 8.665], [3.674, 9.359, 5.476], [8.636, 3.949, 10.467], [3.021, 3.514, 5.648], [5.667, 1.819, 11.847], [0.8, 4.905, 5.187], [5.002, 3.898, 15.253], [4.867, 3.637, 13.592], [4.658, 3.053, 12.092], [0.868, 6.426, 5.754], [7.482, 2.825, 10.199], [1.425, 3.586, 5.935], [3.498, 0.993, 8.277], [4.831, 1.484, 5.58], [4.603, 10.494, 7.647], [6.749, 0.228, 9.991], [6.742, 6.724, 6.563], [9.913, 8.779, 6.495], [4.023, 2.496, 7.879], [3.606, 1.046, 9.846], [1.268, 7.369, 9.863], [0.105, 7.402, 14.384], [8.147, 5.49, 10.453], [6.857, 8.356, 6.807], [3.345, 5.99, 10.259], [5.823, 6.361, 11.096], [9.766, 3.794, 9.339], [7.364, 8.289, 10.604], [1.055, 6.288, 7.373], [2.18, 6.762, 11.088], [7.406, 6.756, 11.238], [1.317, 7.613, 8.263], [2.187, 9.312, 15.745], [0.813, 2.128, 5.532], [2.832, 8.03, 11.91], [2.126, 0.716, 7.425], [0.116, 1.323, 12.809], [1.422, 5.99, 12.255], [6.137, 9.443, 5.811], [8.86, 2.688, 14.294], [2.298, 0.0, 11.555], [2.422, 1.484, 10.846], [1.034, 9.87, 14.706], [5.766, 7.595, 15.724], [5.452, 5.758, 6.934], [6.992, 1.478, 10.983], [3.242, 7.932, 6.143], [4.287, 6.706, 6.327], [3.084, 2.474, 12.0], [4.372, 2.923, 6.336], [5.309, 5.519, 8.541], [9.237, 2.141, 12.844], [8.714, 3.692, 17.575], [9.513, 0.509, 17.514], [9.429, 3.659, 19.512], [2.504, 3.334, 21.808], [4.254, 4.748, 22.294], [2.417, 4.168, 16.534], [9.471, 0.286, 19.542], [4.254, 9.996, 22.308], [6.008, 5.86, 22.014], [5.73, 6.746, 20.007], [9.503, 3.331, 21.812], [0.754, 4.746, 22.294], [2.435, 5.795, 19.49], [5.976, 0.464, 15.625], [2.504, 0.608, 22.012], [9.528, 7.152, 19.911], [4.253, 8.622, 23.779], [4.526, 0.593, 17.039], [7.75, 3.373, 23.767], [7.654, 5.353, 17.181], [4.45, 2.202, 20.091], [9.505, 2.08, 23.396], [2.503, 8.582, 21.824], [4.25, 3.376, 23.765], [0.755, 9.994, 22.308], [9.46, 8.836, 18.892], [3.195, 0.087, 15.544], [8.21, 2.076, 19.737], [4.318, 7.187, 16.944], [7.57, 7.338, 20.153], [7.756, 4.746, 22.297], [0.754, 6.18, 23.825], [8.405, 6.219, 15.639], [4.254, 0.937, 23.824], [6.001, 3.336, 21.81], [6.002, 8.584, 21.824], [0.35, 2.049, 19.351], [7.921, 4.766, 20.194], [0.755, 0.936, 23.826], [0.757, 3.375, 23.765], [0.903, 10.146, 20.185], [2.504, 7.327, 23.403], [2.466, 3.76, 18.623], [7.76, 6.18, 23.828], [9.504, 0.603, 22.016], [6.006, 0.609, 22.014], [3.891, 7.441, 19.235], [0.557, 4.92, 20.16], [4.872, 4.02, 10.828], [1.254, 7.446, 19.652], [9.505, 5.858, 22.01], [9.502, 8.58, 21.823], [4.254, 6.181, 23.823], [6.311, 1.46, 20.034], [7.753, 9.994, 22.309], [6.004, 2.084, 23.395], [1.458, 9.279, 17.217], [2.555, 2.196, 19.853], [2.885, 7.885, 15.382], [1.297, 2.444, 16.22], [2.505, 2.085, 23.393], [4.141, 9.986, 20.259], [2.503, 5.86, 22.009], [6.486, 3.929, 15.872], [4.296, 5.208, 20.276], [2.61, 9.174, 19.317], [7.754, 0.935, 23.829], [9.506, 7.326, 23.403], [0.754, 8.622, 23.779], [6.006, 7.329, 23.405], [5.947, 6.194, 18.052], [7.749, 8.62, 23.781], [9.208, 6.323, 18.121], [0.923, 1.082, 17.541], [4.131, 5.217, 15.659], [7.885, 1.718, 16.307], [2.751, 0.834, 18.345], [6.107, 1.285, 18.086], [8.132, 6.949, 12.651], [9.65, 8.33, 16.603], [8.583, 9.549, 14.742], [2.551, 6.02, 17.49], [9.985, 9.164, 13.105], [4.202, 9.179, 17.513], [1.936, 6.591, 14.17], [9.27, 3.562, 11.934], [4.003, 2.755, 15.945], [1.36, 4.871, 14.994], [7.592, 10.284, 20.264], [6.248, 9.115, 14.288], [9.634, 5.34, 13.963], [1.976, 1.596, 14.261]]}, "structure_after_r2SCAN": {"cell_angstrom": [10.5, 10.5, 29.0], "elements": "O Si O O O O Si O O O Si O O O Si O O Si O Si O Si O O O Si O Si Si O Si Si O O O O Si O O O O O Si O O O O O Si Si Si Si O O O O O O O O Si O O Si Si Si O O Si O Si O O Hf O Hf Hf Hf Hf O Hf O Hf Hf O O Hf O Hf O Hf O Hf O O Hf O O O Hf O Hf O O O O O O O O O O Hf O O O O O O O O O O O Hf Hf Hf O Hf O O Hf O O O O Hf O Hf O Hf O O O Mg O La O O O La O O La O Mg O O O O La La La", "tags": "0101000010011010010001010111010000100011110111101101010110111110100100111122112212211212121122221111122122211221212221111222122111121211122221211111111111111111111", "positions_angstrom": [[2.121, 7.28, 5.171], [6.114, 9.159, 9.784], [10.264, 1.556, 7.906], [8.11, 1.059, 11.888], [2.691, 8.242, 7.66], [8.355, 8.876, 6.725], [4.831, 10.38, 6.054], [0.05, 10.174, 5.945], [4.572, 9.046, 10.294], [6.27, 8.581, 8.293], [0.687, 0.964, 6.682], [4.381, 9.911, 12.771], [1.293, 2.276, 9.903], [10.127, 7.461, 5.542], [3.542, 9.368, 11.568], [0.096, 8.623, 7.958], [5.405, 4.219, 6.321], [4.773, 5.429, 10.083], [1.073, 3.748, 7.511], [0.381, 2.865, 8.665], [3.674, 9.359, 5.476], [8.525, 3.931, 10.322], [3.021, 3.514, 5.648], [5.64, 1.815, 11.761], [0.8, 4.905, 5.187], [4.791, 3.767, 15.108], [4.772, 3.626, 13.451], [4.559, 2.98, 11.993], [0.868, 6.426, 5.754], [7.393, 2.792, 10.015], [1.425, 3.586, 5.935], [3.498, 0.993, 8.277], [4.831, 1.484, 5.58], [4.603, 10.494, 7.647], [6.629, 0.2, 9.897], [6.742, 6.724, 6.563], [9.913, 8.779, 6.495], [4.023, 2.496, 7.879], [3.569, 1.046, 9.841], [1.22, 7.383, 9.851], [-0.084, 7.214, 14.299], [8.014, 5.468, 10.278], [6.857, 8.356, 6.807], [3.272, 5.976, 10.149], [5.722, 6.253, 11.119], [9.722, 3.795, 9.262], [7.206, 8.248, 10.629], [1.055, 6.288, 7.373], [2.133, 6.715, 11.043], [7.299, 6.679, 11.162], [1.317, 7.613, 8.263], [1.956, 9.14, 15.509], [0.813, 2.128, 5.532], [2.806, 7.953, 11.872], [2.126, 0.716, 7.425], [0.105, 1.345, 12.469], [1.348, 5.901, 12.148], [6.137, 9.443, 5.811], [8.817, 2.508, 14.125], [2.159, -0.12, 11.378], [2.322, 1.409, 10.808], [0.844, 9.714, 14.437], [5.525, 7.41, 15.549], [5.452, 5.758, 6.934], [6.92, 1.464, 10.85], [3.242, 7.932, 6.143], [4.287, 6.706, 6.327], [3.01, 2.358, 11.972], [4.372, 2.923, 6.336], [5.309, 5.519, 8.541], [9.187, 2.068, 12.636], [8.499, 3.499, 17.337], [9.245, 0.288, 17.284], [9.18, 3.451, 19.273], [2.222, 3.136, 21.563], [3.972, 4.55, 22.049], [2.198, 3.966, 16.392], [9.192, 0.081, 19.318], [3.972, 9.797, 22.062], [5.726, 5.662, 21.769], [5.473, 6.539, 19.787], [9.221, 3.132, 21.567], [0.472, 4.548, 22.049], [2.167, 5.592, 19.283], [5.749, 0.245, 15.447], [2.222, 0.41, 21.766], [9.27, 6.926, 19.711], [3.971, 8.424, 23.534], [4.287, 0.381, 16.856], [7.468, 3.175, 23.522], [7.404, 5.16, 17.034], [4.19, 2.049, 19.818], [9.223, 1.882, 23.151], [2.221, 8.384, 21.579], [3.968, 3.178, 23.52], [0.473, 9.796, 22.062], [9.199, 8.635, 18.706], [2.983, -0.102, 15.341], [7.939, 1.888, 19.494], [4.078, 6.992, 16.76], [7.305, 7.144, 19.912], [7.474, 4.548, 22.052], [0.472, 5.982, 23.58], [8.109, 6.049, 15.48], [3.972, 0.739, 23.579], [5.719, 3.138, 21.565], [5.72, 8.385, 21.579], [0.072, 1.861, 19.121], [7.649, 4.576, 19.929], [0.473, 0.738, 23.581], [0.475, 3.176, 23.52], [0.647, 9.979, 19.937], [2.222, 7.129, 23.158], [2.185, 3.555, 18.453], [7.478, 5.982, 23.583], [9.222, 0.405, 21.771], [5.724, 0.41, 21.769], [3.636, 7.251, 19.03], [0.26, 4.765, 19.927], [4.712, 3.938, 10.712], [0.995, 7.267, 19.41], [9.223, 5.66, 21.765], [9.22, 8.382, 21.578], [3.972, 5.983, 23.578], [6.046, 1.29, 19.805], [7.471, 9.796, 22.064], [5.722, 1.886, 23.15], [1.195, 9.105, 16.967], [2.302, 1.922, 19.651], [2.673, 7.719, 15.183], [1.074, 2.268, 16.058], [2.223, 1.886, 23.148], [3.824, 9.847, 20.015], [2.221, 5.662, 21.764], [6.266, 3.744, 15.743], [4.023, 5.003, 20.041], [2.331, 8.965, 19.063], [7.472, 0.737, 23.584], [9.224, 7.128, 23.158], [0.472, 8.423, 23.534], [5.724, 7.131, 23.16], [5.676, 5.983, 17.844], [7.467, 8.422, 23.536], [8.984, 6.123, 17.915], [0.646, 0.896, 17.33], [3.91, 5.069, 15.52], [7.644, 1.52, 16.084], [2.488, 0.651, 18.081], [5.869, 1.119, 17.858], [8.087, 6.825, 12.537], [9.386, 8.162, 16.44], [8.35, 9.389, 14.534], [2.284, 5.835, 17.29], [9.768, 8.909, 12.933], [3.938, 8.987, 17.321], [1.75, 6.382, 14.072], [9.095, 3.544, 11.81], [3.774, 2.596, 15.717], [1.15, 4.65, 14.825], [7.307, 10.092, 20.022], [6.038, 8.916, 14.11], [9.433, 5.129, 13.933], [1.798, 1.472, 14.115]]}, "run_times": ["melt and quench of 2 cells with the learned potential PET-MAD, 64 runs (163 atoms): 2,056 to 5,463 s each on 4 vCPUs (AMD EPYC, Intel Xeon).", "r²SCAN relaxation, 126 runs (163 atoms): 130 to 1,142 s each on 16 vCPUs (AMD EPYC, Intel Xeon).", "HSE06 single point, 4 runs (163 atoms): 418 to 1,018 s each on 16 vCPUs (AMD EPYC, Intel Xeon)."]}